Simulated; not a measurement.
{"formula": "NbZnAl", "space_group": "Imma", "property": "surface energy and work function", "of": {"face": "(1 0 1)", "terminations": ["ZnAl2, with Nb at 1.52 Å beneath it as cut", "Nb, with Zn at 0.52 Å beneath it as cut"]}, "method": {"name": "r²SCAN on a slab", "program": "dft", "known_error": "In our r²SCAN tests, work functions were 0.2 eV too low on average and up to 0.7 (37 faces of 16 crystals), and five elements' mean surface energies within 21% of measurement; compounds' are untested."}, "notes": ["The surface stress is rough: in our test on one face of a metal, it went from 0.8 to 1.9 N/m with the mesh and the thickness.", "The cut breaks 26.9 Nb–Al (2.94 to 2.95 Å), 13.5 Nb–Zn (2.97 to 2.98 Å), 9.0 Zn–Al (2.52 Å), 4.5 Nb–Nb (3.03 Å) and 4.5 Zn–Zn (2.49 Å) bonds per nm², for the two new faces together.", "The slab's two sides differ, so its energy and stress are their means, and any pair of numbers is in the order of the terminations.", "The slab is bare and stoichiometric. A learned potential (PET-OMat) chose its cut and starting positions, from which r²SCAN relaxed it, with its middle held. A reconstruction may have been missed, and no other thickness was tried."], "structure": {"cell": {"a": 4.983, "b": 5.131, "c": 7.115}, "sites": [["Nb", "4e", 0, 0.25, 0.6286], ["Zn", "4c", 0.25, 0.25, 0.25], ["Al", "4a", 0, 0, 0]], "relaxed_in": "r²SCAN", "starting_structure": "a calculated one from the Alexandria database", "slab": {"atoms": 24, "thickness_A": 16.3, "surface_cell": {"a": 5.04, "b": 5.04, "gamma": 118.9}}}, "values": {"mean_surface_energy_J_per_m2": 2.14, "work_function_eV": [4.6, 3.93], "mean_tensile_surface_stress_averaged_over_directions_N_per_m": 2.1, "outer_atoms_move_out_from_slab_middle_A": [{"Zn": -0.04, "Al": -0.02}, {"Nb": -0.21}]}, "ground_state": {"method": "r²SCAN", "program": "dft", "energy_above_hull_meV_per_atom": 0, "magnetic_order": "none"}, "run_times": {"this_property": ["The learned potential PET-OMat, first guess at the structure, which DFT may not use (6 atoms): 18 s on 4 vCPUs (AMD EPYC).", "The learned potential PET-OMat, screening and relaxations of candidate slabs, 3 runs (at most 112 atoms): from 33 s (1 face) to 3.0 min (12 faces) on 16 vCPUs, summing to 4.3 min.", "r²SCAN relaxation in a fixed cell, 4 runs (cell with vacuum): from 17 s (24 atoms, 64 k-points, 5 steps) to 58 s (48 atoms, 36 k-points, 6 steps) on 16 vCPUs (AMD EPYC), summing to 2.6 min.", "r²SCAN single point, 6 runs: from 8 s (6 atoms, 2,299 k-points) to 54 s (48 atoms, 64 k-points, cell with vacuum) on 16 vCPUs, summing to 3.4 min.", "r²SCAN single point, 2 runs (6 atoms, 1,936 k-points): 57 s to 1.7 min each on 4 vCPUs (Intel Xeon).", "Together these used 3.0 vCPU-hours.", "These runs were for 4 cuts of its faces together."]}}